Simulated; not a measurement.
{"material": "amorphous C₆₁H₃₉ at 1.654 g/cm³", "nominal_atomic_percent": {"C": 61.0, "H": 39.0}, "how_its_cells_were_made": "Learned potentials (NEPs) cooled 6 melts of about 139 atoms (starting temperature 4000 K) at 8.8 to 35 K/ps, at the stated density. Of several coolings of each, the amorphous one of lowest energy was annealed by the learned potential PET-MAD. The amorphous ones were 5 from NEP89. VASP, in r²SCAN+rVV10 without spin, then relaxed each glass's atoms at 0 K. Springs hindered gas molecules from forming while it was hot. The density is an input. So fast a quench leaves far more dangling bonds than a real film has, and the composition may really crystallise or unmix.", "remarks": ["Some of these results are doubtful; see the notes after them."], "cell": "Number 4 of 5. One cell's values scatter about the glass's.", "atoms_in_the_cell": {"C": 85, "H": 54}, "structure": {"method": "A learned potential's quench, last relaxed in r²SCAN+rVV10 by our DFT code.", "cubic_cell_side_angstrom": 10.259, "positions_angstrom": {"C": [[2.04, 0.66, 3.24], [9.12, 3.92, 6.58], [1.57, 7.63, 5.47], [1.56, 0.51, 9.66], [8.09, 6.13, 7.18], [1.81, 1.02, 8.17], [5.49, 0.76, 8.21], [1.38, 4.74, 0.12], [2.2, 5.84, 9.98], [5.57, 7.55, 5.32], [0.98, 9.39, 9.6], [9.49, 3.15, 1.06], [8.42, 2.19, 1.52], [5.3, 6.53, 6.19], [4.85, 2.01, 7.91], [4.75, 6.11, 3.57], [9.61, 0.5, 0.12], [9.11, 7.29, 0.06], [2.08, 1.98, 3.7], [5.64, 6.48, 7.58], [5.31, 7.37, 3.97], [6.75, 1.51, 4.84], [10.09, 1.66, 6.62], [3.17, 4.07, 4.35], [0.07, 5.23, 0.25], [4.07, 2.53, 10.14], [6.88, 7.19, 1.37], [9.03, 10.15, 5.2], [6.52, 8.35, 2.01], [6.87, 5.92, 7.97], [7.93, 2.07, 5.5], [5.94, 5.71, 10.22], [3.64, 5.52, 1.55], [4.57, 6.52, 8.41], [1.63, 3.43, 0.43], [7.76, 2.32, 8.81], [8.01, 3.41, 5.9], [6.97, 5.48, 9.29], [0.64, 6.49, 2.99], [9.87, 9.51, 9.8], [1.35, 6.97, 9.71], [3.28, 2.58, 4.03], [0.34, 8.18, 4.83], [0.82, 0.69, 7.09], [3.52, 5.83, 0.18], [1.33, 6.19, 5.99], [4.43, 1.74, 4.13], [5.42, 10.0, 7.32], [4.41, 0.38, 3.63], [6.77, 0.19, 4.3], [3.03, 8.88, 2.3], [6.25, 0.52, 9.46], [5.58, 2.23, 4.75], [5.61, 9.88, 3.69], [1.97, 8.7, 6.5], [8.36, 5.43, 1.48], [3.17, 10.15, 3.09], [2.95, 2.81, 0.79], [0.46, 2.62, 0.6], [4.18, 2.83, 8.82], [5.72, 8.49, 3.13], [9.03, 1.21, 5.77], [6.1, 5.88, 1.48], [9.34, 4.57, 0.99], [4.22, 5.17, 4.5], [6.88, 3.75, 2.74], [0.02, 6.57, 10.1], [9.17, 5.36, 6.88], [9.96, 7.47, 3.7], [4.58, 5.41, 5.81], [10.14, 3.02, 6.95], [7.01, 2.71, 1.68], [4.79, 5.81, 2.18], [10.2, 9.34, 5.44], [7.17, 5.13, 2.3], [0.49, 1.27, 0.15], [8.81, 8.51, 9.54], [1.79, 8.27, 9.52], [8.29, 0.95, 0.61], [0.24, 6.07, 7.05], [4.69, 6.12, 9.72], [8.21, 6.75, 0.98], [0.89, 9.75, 6.44], [7.95, 9.68, 4.48], [7.36, 1.22, 9.71]], "H": [[0.33, 5.45, 3.11], [1.17, 2.58, 3.68], [8.71, 2.77, 9.1], [9.06, 6.94, 4.05], [7.25, 5.73, 3.22], [1.66, 6.58, 3.35], [5.95, 9.93, 10.08], [5.86, 3.75, 3.13], [1.1, 5.54, 5.15], [3.21, 7.98, 2.87], [2.39, 7.55, 4.74], [1.09, 0.27, 2.88], [1.97, 2.09, 8.24], [7.21, 4.11, 5.66], [7.86, 1.94, 7.81], [2.86, 8.44, 9.44], [2.77, 0.58, 7.89], [3.59, 6.76, 8.01], [2.73, 5.4, 2.11], [0.68, 5.54, 7.9], [7.54, 3.51, 3.57], [0.02, 7.07, 7.44], [7.01, 3.11, 8.77], [2.07, 8.27, 7.49], [3.35, 3.39, 1.63], [2.54, 0.52, 10.13], [4.29, 4.7, 6.58], [7.91, 5.05, 9.57], [3.54, 3.6, 8.41], [2.27, 5.84, 6.4], [0.69, 3.38, 7.57], [2.73, 1.86, 1.29], [3.73, 8.86, 1.46], [7.86, 0.18, 1.24], [5.54, 3.23, 5.16], [7.83, 8.9, 9.78], [6.38, 1.85, 1.93], [5.86, 9.04, 7.57], [7.95, 8.67, 4.11], [8.76, 1.8, 2.5], [0.67, 6.71, 1.93], [8.26, 7.2, 7.05], [4.8, 1.85, 0.32], [2.02, 8.82, 1.89], [2.67, 4.09, 5.32], [9.58, 8.21, 2.98], [4.93, 10.12, 6.37], [8.8, 8.28, 8.47], [7.07, 9.25, 1.75], [6.07, 8.44, 5.66], [4.63, 2.17, 6.86], [2.4, 4.43, 3.66], [6.63, 3.1, 0.73], [2.94, 9.14, 6.26]]}}, "density": {"method": "It's an input.", "g_per_cm3": 1.65}, "pressure": {"method": "The static pressure at that density, in r²SCAN+rVV10 by our DFT code.", "known_error": "It was within 1.5 GPa of VASP's in 19 films. It depends on the quench, and isn't a prediction of a deposited film's stress.", "gpa": 4.3}, "thermal_conductivity": {"method": "Calculated by the harmonic theory of Allen and Feldman, in r²SCAN+rVV10 without spin, by our plane-wave PAW DFT code. That relaxed the cell's atoms again at its volume, to 0.003 eV/Å, and found its force constants by perturbation theory, at 500 eV and the k-point (¼, ¼, ¼). They were interpolated to 4×4×4 wavevectors. The long-ranged forces of the Born charges are left out in this cell, where the filled and empty levels at that k-point, which may be a defect's, lie within 0.5 eV, and the levels there are smeared by 0.05 eV. A mode's diffusivity sums its couplings to the others by the heat flux, and we gave that sum's delta function a Gaussian's standard deviation of 2.5 meV, which is four spacings of the lower half of the modes. The modes have Bose–Einstein statistics, and the structure is frozen at every temperature. Anharmonicity, the long free paths of sound waves, any electrons' heat and a film's interfaces are left out.", "known_error": "It failed its check, and can read far too low. For 17 films of silicon nitride, silicon and carbon at room temperature, it gave a median 0.7 of the measured value, and 0.4 to 1.0 for eight in ten. It told them apart no better than one constant does. Hydrogenated silicon came out at a third of the measured value, and a bulk diamond-like carbon at under a tenth. Three carbon films read 0.8 to 1.5 at room temperature, and 0.4 to 0.9 at 100 K.", "at_300_k_w_per_m_k": 0.831, "along_x_y_and_z_at_300_k_w_per_m_k": [0.77, 1.05, 0.671], "by_temperature_w_per_m_k": {"100 K": 0.317, "150 K": 0.478, "200 K": 0.616, "250 K": 0.733, "300 K": 0.831, "400 K": 0.982, "500 K": 1.09, "600 K": 1.16}}, "notes_on_the_results": {"remarks": ["1 of the 6 melts ended with crystallites or stacked layers, and is left out.", "The cells together hold free molecules, which a real film might lose: 1 C3H6."]}, "run_times": ["r²SCAN+rVV10 relaxation, perturbation theory and Allen–Feldman sums in our DFT code (139 atoms): 620 s on 16 vCPUs (AMD EPYC)."]}